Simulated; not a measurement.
{"material": "amorphous SiO₂/largely crystalline HfO₂ with an oxide layer of 75% Ta and 25% Zr", "family": "dipole layers between amorphous silica and largely crystalline hafnia", "design": {"dopant": "Zr", "codopant": "Ta", "share": 75}, "added_cations_1e14_per_cm2": {"Ta": 5.44, "Zr": 1.81}, "method": "Learned potentials made this structure. NEP89 quenched the two films, and PET-MAD relaxed them, and then, with every mass set to 25 u, melted the middle of the stack at 5000 K, held it at 3200 K for 4.5 ps, cooled it to 1400 K in 9 ps and then to 100 K, and relaxed it. r²SCAN at 500 eV (PAW, Γ point, dipole correction) then relaxed it for up to 12 steps, towards 0.12 eV/Å. Atoms tagged 0 stayed where the potentials put them, and those tagged 2 moved as one body. The undoped stacks' and crystalline oxides' values were calculated beforehand in the DFT code, with the same PAW files. A threshold shift is the vacuum step of a blank, which is the same stack with a layer of HfO₂, less this stack's.", "check_against_measurements": "This method missed its check: for six elements, differences between mean shifts were 0.32 V off, where 0.25 was allowed and predicting no change gives 0.44. That supports a large change's direction, and not its size. The other quantities are unchecked. No measured shift was compared for Zr.", "limits": "There is no silicon channel, gate metal or fixed charge, and the layer was put at the interface by hand. The potentials have no explicit long-range electrostatics. PET-MAD's energies favour large dipoles more than r²SCAN's do, so it probably exaggerates differences between layers. The slab's free faces can set its gap. The melt's height is fixed by an assumed volume for each oxide, which the added thickness mostly repeats.", "note": "This is one small glass. Its step scatters from glass to glass by 0.6 to 1.2 V, depending on the layer, so only the mean of many is a prediction. A state's shares are as the DFT code divides it among the atoms, and another division would give other shares.", "zero_of_the_shifts": "The blank only adds HfO₂ to HfO₂, which should shift nothing, yet its vacuum step lies 0.26 ± 0.05 V from that of the stack with no layer, for an unknown cause. So the zero of these shifts is unsure by about that much, and those from the blank were mostly more negative than the measured ones. This layer's mean shift is negative from the blank and positive from the stack with no layer, so the calculation doesn't show which way it moves a threshold.", "threshold_shift_of_all_cells_V": {"mean": -0.092, "standard_error": 0.071, "cells": 126, "mean_from_the_stack_with_no_layer": 0.18}, "r2SCAN": {"vacuum_step_hafnia_less_silica_eV": -1.541, "slab_gap_eV": 3.847, "highest_filled_state_shares": {"Si": 0.01, "O": 0.94, "Hf": 0.01, "Zr": 0.01, "Ta": 0.03}, "lowest_empty_state_shares": {"Si": 0.0, "O": 0.33, "Hf": 0.11, "Zr": 0.16, "Ta": 0.39}, "threshold_shift_V": -0.312, "largest_force_left_eV_per_angstrom": 0.051, "dopants": {"Ta": {"effective_coordination_number": 5.17, "oxygen_bond_angstrom": 1.944, "share_of_its_oxygens_on_Si": 0.14, "share_of_its_oxygens_on_Hf": 0.64}, "Zr": {"effective_coordination_number": 4.28, "oxygen_bond_angstrom": 2.036, "share_of_its_oxygens_on_Si": 0.0, "share_of_its_oxygens_on_Hf": 0.67}}, "Si_O_Si_bridges": 46, "oxygens_on_one_Si": 4, "O_O_bonds": 0}, "structure_from_the_learned_potentials": {"cell_angstrom": [10.5, 10.5, 30.0], "elements": "Si Si Si O O O O O Si O O O O O O O O O Si O Si O O O Si O O O O O Si O Si O O Si Si O Si Si Si O O O Si O O O Si O O Si O Si Si O O O O O O O O Si O O O Si Si O Si Si Hf O O Hf Hf O Hf O O O O O O Hf O Hf O Hf Hf O O Hf Hf O O O O Hf O O Hf O O O O Hf Hf Hf O Hf O O O O O Hf O O O O O Hf O Hf Hf O Hf O O O Hf O Hf O O O O O Hf O O O Zr O Zr O Ta O Ta O O O Ta O Ta O O O O O O O Ta O O O O Ta O", "tags": "101000110010010110110100101010110101100011110110011011010001100101011000122122212221121222221212122211121121112211112121112121221111222221211121111111111111111111111111111", "positions_angstrom": [[5.519, 6.564, 11.044], [5.356, 6.507, 6.068], [5.459, 1.729, 9.436], [4.18, 5.397, 5.906], [1.628, 4.806, 5.835], [1.114, 8.47, 8.002], [4.513, 2.498, 10.551], [4.47, 3.756, 12.871], [8.049, 5.33, 6.279], [6.78, 2.412, 8.732], [0.058, 1.747, 12.82], [6.089, 2.103, 6.215], [2.906, 4.525, 8.131], [2.771, 1.822, 12.688], [0.042, 10.028, 6.203], [8.848, 3.434, 11.854], [2.338, 5.312, 13.361], [6.75, 5.894, 5.474], [3.378, 5.516, 9.36], [6.976, 6.669, 11.741], [1.043, 8.726, 6.409], [5.385, 7.896, 10.071], [2.514, 9.02, 5.85], [9.442, 9.755, 8.536], [0.334, 1.813, 9.698], [4.476, 9.098, 7.754], [6.73, 9.363, 12.087], [7.927, 3.803, 6.788], [1.324, 9.993, 12.775], [8.487, 1.21, 6.984], [9.809, 4.306, 10.902], [1.528, 1.179, 10.596], [0.017, 8.71, 9.159], [0.125, 5.293, 11.88], [3.513, 2.834, 6.194], [1.452, 1.024, 12.223], [9.132, 1.851, 11.94], [0.571, 7.324, 5.749], [4.574, 1.642, 6.567], [4.758, 7.742, 8.588], [4.249, 2.315, 12.17], [9.469, 1.285, 10.446], [6.144, 0.548, 10.298], [5.267, 1.161, 12.682], [0.358, 5.767, 6.188], [0.344, 3.405, 10.007], [0.656, 9.22, 10.511], [5.62, 6.753, 7.65], [9.351, 6.058, 8.714], [2.363, 5.375, 10.619], [8.867, 5.012, 9.816], [4.083, 9.208, 6.173], [4.442, 6.369, 12.272], [1.624, 5.877, 11.964], [9.804, 0.37, 7.407], [9.71, 7.377, 9.538], [4.896, 7.964, 5.448], [0.142, 5.61, 7.809], [4.504, 1.344, 8.172], [6.203, 7.555, 16.905], [4.912, 5.386, 9.996], [0.369, 1.413, 8.111], [4.37, 0.25, 5.749], [4.014, 5.237, 13.35], [9.456, 5.36, 5.453], [1.565, 7.459, 12.161], [3.315, 7.041, 8.754], [0.569, 8.72, 12.05], [6.478, 0.403, 11.886], [8.207, 6.273, 7.6], [3.06, 4.377, 6.507], [7.349, 2.369, 7.196], [2.925, 7.624, 18.918], [9.914, 5.153, 24.495], [6.418, 7.96, 24.551], [6.548, 7.467, 18.891], [1.168, 9.111, 24.12], [9.916, 10.403, 24.497], [8.165, 3.86, 24.124], [0.926, 0.922, 18.821], [1.166, 7.641, 22.729], [1.164, 5.117, 22.537], [2.915, 5.153, 24.491], [9.948, 4.436, 15.267], [5.103, 3.838, 18.546], [2.916, 1.278, 23.021], [1.083, 6.815, 19.217], [8.168, 9.11, 24.124], [6.413, 2.71, 24.552], [6.415, 1.274, 23.026], [1.166, 3.861, 24.119], [8.164, 2.39, 22.738], [8.27, 0.932, 18.812], [2.917, 6.527, 23.021], [8.07, 5.039, 20.503], [4.674, 10.366, 22.539], [4.665, 6.565, 18.934], [2.917, 7.963, 24.546], [4.671, 5.118, 22.54], [4.666, 3.861, 24.122], [10.065, 3.002, 17.466], [2.822, 8.958, 20.426], [1.278, 10.303, 20.454], [8.167, 7.64, 22.735], [5.892, 7.913, 14.013], [3.258, 9.779, 16.008], [8.165, 5.114, 22.541], [1.069, 5.771, 15.77], [10.098, 8.002, 18.293], [0.162, 2.511, 15.572], [4.669, 7.642, 22.733], [9.914, 1.275, 23.024], [8.175, 8.671, 18.616], [0.429, 3.461, 20.093], [4.58, 5.564, 14.825], [2.989, 6.249, 20.911], [8.165, 10.365, 22.542], [4.665, 10.34, 20.356], [6.415, 5.151, 24.498], [7.926, 5.875, 18.623], [1.831, 3.796, 15.988], [9.815, 6.011, 20.904], [1.164, 10.366, 22.537], [8.58, 4.644, 16.884], [9.919, 7.963, 24.547], [8.176, 10.08, 20.3], [4.67, 9.111, 24.122], [1.164, 2.39, 22.73], [1.206, 5.241, 20.443], [10.128, 9.072, 20.097], [4.267, 9.367, 18.449], [6.439, 6.321, 20.79], [6.417, 6.525, 23.025], [4.667, 2.392, 22.732], [9.915, 6.526, 23.023], [6.416, 10.401, 24.5], [2.917, 10.404, 24.49], [2.789, 4.304, 19.34], [2.914, 2.713, 24.545], [6.324, 9.026, 20.275], [4.637, 5.016, 20.267], [2.987, 0.985, 20.896], [9.916, 2.713, 24.549], [2.594, 5.989, 17.096], [8.188, 10.392, 16.06], [9.561, 8.356, 12.48], [3.348, 4.019, 17.424], [1.028, 0.686, 15.424], [1.376, 9.417, 15.981], [1.566, 8.8, 17.829], [7.687, 8.03, 13.089], [3.703, 2.016, 16.888], [6.153, 0.2, 16.361], [9.942, 9.346, 16.723], [10.011, 2.123, 19.2], [1.223, 7.759, 15.111], [6.223, 6.609, 15.294], [6.519, 1.038, 20.867], [8.001, 6.746, 14.499], [6.986, 4.935, 15.901], [8.437, 3.182, 19.927], [10.089, 6.268, 17.073], [7.405, 3.12, 17.653], [9.893, 0.984, 20.915], [6.59, 2.517, 19.184], [6.252, 3.784, 20.665], [7.82, 1.142, 12.46], [8.903, 1.595, 15.496], [8.087, 9.45, 14.447], [4.476, 0.317, 17.072], [5.205, 1.133, 18.819]]}, "structure_after_r2SCAN": {"cell_angstrom": [10.5, 10.5, 30.0], "elements": "Si Si Si O O O O O Si O O O O O O O O O Si O Si O O O Si O O O O O Si O Si O O Si Si O Si Si Si O O O Si O O O Si O O Si O Si Si O O O O O O O O Si O O O Si Si O Si Si Hf O O Hf Hf O Hf O O O O O O Hf O Hf O Hf Hf O O Hf Hf O O O O Hf O O Hf O O O O Hf Hf Hf O Hf O O O O O Hf O O O O O Hf O Hf Hf O Hf O O O Hf O Hf O O O O O Hf O O O Zr O Zr O Ta O Ta O O O Ta O Ta O O O O O O O Ta O O O O Ta O", "tags": "101000110010010110110100101010110101100011110110011011010001100101011000122122212221121222221212122211121121112211112121112121221111222221211121111111111111111111111111111", "positions_angstrom": [[5.606, 6.484, 10.961], [5.356, 6.507, 6.068], [5.505, 1.649, 9.422], [4.18, 5.397, 5.906], [1.628, 4.806, 5.835], [1.114, 8.47, 8.002], [4.562, 2.372, 10.551], [4.589, 3.592, 12.834], [8.049, 5.33, 6.279], [6.78, 2.412, 8.732], [0.193, 1.618, 12.821], [6.089, 2.103, 6.215], [2.906, 4.525, 8.131], [2.869, 1.683, 12.688], [0.042, 10.028, 6.203], [8.975, 3.359, 11.875], [2.477, 5.173, 13.319], [6.75, 5.894, 5.474], [3.426, 5.5, 9.327], [7.091, 6.555, 11.564], [1.043, 8.726, 6.409], [5.38, 7.863, 10.075], [2.514, 9.02, 5.85], [9.442, 9.755, 8.536], [0.414, 1.786, 9.691], [4.476, 9.098, 7.754], [6.887, 9.243, 12.056], [7.927, 3.803, 6.788], [1.468, 9.87, 12.702], [8.487, 1.21, 6.984], [9.887, 4.27, 10.905], [1.635, 1.135, 10.546], [0.017, 8.71, 9.159], [0.231, 5.24, 11.884], [3.513, 2.834, 6.194], [1.577, 0.893, 12.153], [9.23, 1.774, 11.95], [0.571, 7.324, 5.749], [4.574, 1.642, 6.567], [4.758, 7.742, 8.588], [4.35, 2.153, 12.158], [9.585, 1.222, 10.465], [6.24, 0.463, 10.249], [5.365, 0.991, 12.643], [0.358, 5.767, 6.188], [0.419, 3.369, 10.011], [0.749, 9.184, 10.467], [5.62, 6.753, 7.65], [9.351, 6.058, 8.714], [2.463, 5.262, 10.604], [8.94, 4.982, 9.827], [4.083, 9.208, 6.173], [4.581, 6.223, 12.227], [1.744, 5.785, 11.937], [9.804, 0.37, 7.407], [9.698, 7.383, 9.532], [4.896, 7.964, 5.448], [0.142, 5.61, 7.809], [4.504, 1.344, 8.172], [6.617, 7.076, 16.74], [4.973, 5.341, 9.9], [0.369, 1.413, 8.111], [4.37, 0.25, 5.749], [4.164, 5.079, 13.282], [9.456, 5.36, 5.453], [1.752, 7.373, 12.064], [3.315, 7.041, 8.754], [0.717, 8.605, 11.973], [6.594, 0.274, 11.834], [8.207, 6.273, 7.6], [3.06, 4.377, 6.507], [7.349, 2.369, 7.196], [3.262, 7.011, 18.568], [10.258, 4.462, 24.217], [6.761, 7.269, 24.272], [6.887, 6.801, 18.711], [1.512, 8.42, 23.841], [10.26, 9.712, 24.218], [8.509, 3.17, 23.846], [1.297, 0.333, 18.553], [1.51, 6.95, 22.451], [1.508, 4.426, 22.259], [3.259, 4.462, 24.212], [10.204, 3.985, 15.035], [5.409, 3.238, 18.292], [3.26, 0.586, 22.742], [1.436, 6.244, 18.996], [8.512, 8.419, 23.846], [6.757, 2.019, 24.273], [6.759, 0.583, 22.748], [1.509, 3.17, 23.84], [8.507, 1.699, 22.459], [8.669, 0.198, 18.424], [3.261, 5.836, 22.742], [8.416, 4.324, 20.236], [5.018, 9.676, 22.26], [4.997, 5.94, 18.664], [3.261, 7.272, 24.268], [5.015, 4.426, 22.261], [5.01, 3.17, 23.843], [10.363, 2.419, 17.194], [3.185, 8.31, 20.153], [1.637, 9.654, 20.164], [8.51, 6.949, 22.456], [6.13, 7.628, 13.962], [3.477, 9.286, 15.766], [8.509, 4.423, 22.262], [1.3, 5.305, 15.55], [10.435, 7.41, 18.096], [0.436, 2.057, 15.22], [5.012, 6.95, 22.454], [10.258, 0.584, 22.745], [8.538, 7.935, 18.541], [0.697, 2.869, 19.812], [4.801, 5.31, 14.742], [3.333, 5.561, 20.658], [8.509, 9.674, 22.263], [4.97, 9.668, 20.067], [6.759, 4.46, 24.22], [8.176, 5.136, 18.375], [2.108, 3.34, 15.726], [10.131, 5.363, 20.616], [1.508, 9.675, 22.258], [8.82, 4.023, 16.638], [10.263, 7.272, 24.269], [8.513, 9.45, 20.035], [5.014, 8.42, 23.843], [1.508, 1.699, 22.451], [1.532, 4.624, 20.16], [10.489, 8.457, 19.902], [4.546, 8.789, 18.138], [6.779, 5.628, 20.541], [6.761, 5.834, 22.746], [5.01, 1.701, 22.453], [10.259, 5.835, 22.744], [6.76, 9.71, 24.221], [3.261, 9.713, 24.211], [3.076, 3.723, 18.998], [3.258, 2.022, 24.266], [6.613, 8.377, 20.027], [4.959, 4.384, 20.003], [3.321, 0.339, 20.631], [10.26, 2.022, 24.27], [2.867, 5.53, 16.856], [8.499, 10.103, 16.01], [9.729, 8.201, 12.385], [3.657, 3.51, 17.103], [1.232, 0.225, 15.302], [1.59, 8.951, 15.833], [1.857, 8.278, 17.649], [7.856, 7.842, 12.983], [4.002, 1.514, 16.607], [6.427, -0.273, 16.129], [10.194, 8.876, 16.623], [10.351, 1.495, 18.894], [1.385, 7.314, 14.956], [6.558, 6.203, 15.108], [6.884, 0.384, 20.552], [8.244, 6.359, 14.182], [7.268, 4.469, 15.638], [8.706, 2.474, 19.606], [10.337, 5.7, 16.901], [7.65, 2.428, 17.325], [10.21, 0.366, 20.62], [6.837, 1.91, 18.896], [6.559, 3.121, 20.414], [7.914, 1.048, 12.426], [9.132, 1.251, 15.216], [8.341, 9.091, 14.421], [4.742, -0.203, 16.805], [5.444, 0.539, 18.576]]}, "run_times": ["melt and quench of 2 cells with the learned potential PET-MAD, 64 runs (171 atoms): 2,105 to 7,622 s each on 4 vCPUs (AMD EPYC, Intel Xeon).", "r²SCAN relaxation, 127 runs (171 atoms): 131 to 678 s each on 16 vCPUs (AMD EPYC, Intel Xeon).", "HSE06 single point, 4 runs (171 atoms): 549 to 724 s each on 16 vCPUs (AMD EPYC)."]}